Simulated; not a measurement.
{"formula": "La4SiSbN", "space_group": "Cmcm", "property": "Bader charges", "method": {"name": "r²SCAN+rVV10, with Bader's analysis of the density", "program": "our DFT code", "known_error": "In our tests on over 100 crystals, our DFT code's and VASP's mean charges of an element differed by 0.01 e in the median, and by about 0.3 e at most, in perchlorates, where our DFT code's match a calculation with all the electrons."}, "notes": ["Sites are numbered by element in the order of the structure's list, and are given only where an element's atoms differ by 0.05 e or more.", "A Bader charge is not an oxidation state: in a salt it's usually smaller, and in an alloy it also counts how the atoms share the space.", "Our own script averages the atoms' charges, and gives any maximum of the density on a bond between two like atoms of a non-metal or metalloid to those atoms.", "Electrons between the atoms, as in an electride, count as an atom's unless the density has a maximum there.", "The values leave out spin–orbit coupling.", "The remaining notes are on the crystal's structure and ground state.", "r²SCAN+rVV10 can give a metal moments that are too large, or that the real one lacks, and can choose the wrong order."], "values": {"mean_charges_e": {"La": 1.41, "Si": -2.04, "Sb": -1.84, "N": -1.77}, "charges_of_unlike_sites_e": {"La1": 1.32, "La2": 1.57, "La3": 1.38}, "mean_basin_volumes_Å3": {"La": 24.9, "Si": 40.6, "Sb": 44.3, "N": 14.7}}, "structure": {"cell": {"a": 6.796, "b": 17.285, "c": 6.779}, "sites": [["La", "4c", 0, 0.0661, 0.25], ["La", "4c", 0, 0.4176, 0.25], ["La", "8d", 0.25, 0.25, 0], ["Si", "4c", 0, 0.8858, 0.25], ["Sb", "4c", 0, 0.6098, 0.25], ["N", "4c", 0, 0.2792, 0.25]], "relaxed_in": "r²SCAN+rVV10", "starting_structure": "a calculated one from the Alexandria database"}, "ground_state": {"method": "r²SCAN+rVV10", "program": "our DFT code", "energy_above_hull_meV_per_atom": 76, "magnetic_order": "ferromagnetic"}, "run_times": {"this_property": ["Our DFT code, r²SCAN+rVV10 single point with Bader charges (14 atoms, 216 k-points, spin-polarised): 67 s on 16 vCPUs (AMD EPYC)."]}}